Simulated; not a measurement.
{"formula": "BaRuO3", "space_group": "P6_3/mmc", "property": "Bader charges", "method": {"name": "r²SCAN, with Bader's analysis of the density", "program": "our DFT code", "known_error": "In our tests on over 100 crystals, our DFT code's and VASP's mean charges of an element differed by 0.01 e in the median, and by about 0.3 e at most, in perchlorates, where our DFT code's match a calculation with all the electrons."}, "notes": ["Sites are numbered by element in the order of the structure's list, and are given only where an element's atoms differ by 0.05 e or more.", "A Bader charge is not an oxidation state: in a salt it's usually smaller, and in an alloy it also counts how the atoms share the space.", "Our own script averages the atoms' charges, and gives any maximum of the density on a bond between two like atoms of a non-metal or metalloid to those atoms.", "Electrons between the atoms, as in an electride, count as an atom's unless the density has a maximum there.", "The remaining notes are on the crystal's structure and ground state.", "The measured crystal that matches it was made under high pressure, and may be only metastable at normal pressure.", "Without a U, r²SCAN can turn an insulating oxide or halide with moments into a metal.", "r²SCAN can give a metal moments that are too large, or that the real one lacks, and can choose the wrong order."], "caution": "The crystal's structure or ground state is in some doubt; see the notes after the results.", "structure": {"cell": {"a": 5.744, "c": 14.124}, "sites": [["Ba", "2b", 0, 0, 0.25], ["Ba", "4f", "1/3", "2/3", 0.0906], ["Ru", "2a", 0, 0, 0], ["Ru", "4f", "1/3", "2/3", 0.6564], ["O", "6h", 0.5148, 0.0296, 0.25], ["O", "12k", 0.1645, 0.329, 0.5801]], "relaxed_in": "r²SCAN", "starting_structure": "a measured one from the Crystallography Open Database"}, "values": {"mean_charges_e": {"Ba": 1.61, "Ru": 1.79, "O": -1.13}, "charges_of_unlike_sites_e": {"Ru1": 1.87, "Ru2": 1.75}, "mean_basin_volumes_Å3": {"Ba": 21.5, "Ru": 10.4, "O": 11.8}}, "ground_state": {"method": "r²SCAN", "program": "our DFT code", "energy_above_hull_meV_per_atom": 0, "magnetic_order": "ferromagnetic"}, "notes_on_the_results": {"notes": ["The remaining notes are on the crystal's structure and ground state.", "The Ru ions lie on a symmetry axis and, by a rough count from the net moment, may have their d level partly filled, and no run started from a Jahn–Teller distortion that alternates from ion to ion. So r²SCAN could have missed a gap that needs such a distortion, or an order of the orbitals or charges.", "The ground state leaves out spin–orbit coupling, which is strong on Ru, and can change or remove the moments, and with them the order and any gap."]}, "run_times": {"this_property": ["Our DFT code, r²SCAN single point with Bader charges (30 atoms, 324 k-points, spin-polarised): 84 s on 16 vCPUs (AMD EPYC)."]}}